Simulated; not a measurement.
{"formula": "Li3GdSb2", "space_group": "P-3m1", "property": "Mössbauer parameters", "of": {"nucleus": "121Sb"}, "method": {"name": "r²SCAN", "program": "dft", "known_error": "In our tests its isomer shifts missed 16 measured ones by 0.5 mm/s on average, and its quadrupole couplings missed 83 measured ones of various elements, three of them Sb's, by 10% in the median."}, "notes": ["The parameters are for atoms at rest. Velocities are for the γ ray of 37.13 keV. The coupling is eQVzz, for the ground level's tabulated quadrupole moment Q of −543 mb (Stone, IAEA, INDC(NDS)-0833, 2021).", "The hyperfine field rests on the calculated magnetic order, leaves out its orbital and dipolar parts, and isn't given as a value. At Sb in Pd₂MnSb it was 15% too large (Phys. Rev. C 13, OSTI 7362589).", "The isomer shift is against InSb, from the density at the nucleus by a straight line that is fitted to the measured shifts of 16 sites. In our tests that line put InSb itself at +0.47 mm/s, and not at zero. How well it ranks similar crystals hasn't been tested.", "Spin–orbit coupling is left out, which can move the gradients at and beside Gd and Sb. In our tests it moved some heavy elements' by next to nothing, and Bi's in Bi₂Se₃ by over half.", "The gradients are those of the magnetic state, whose order, uneven filling of the orbitals or slight distortion can give a site a gradient or an asymmetry that the structure's symmetry forbids.", "The remaining notes are on the crystal's structure and ground state.", "With spin–orbit coupling a gap in r²SCAN is usually too narrow, so it needn't be nearer the real one than the gap without.", "r²SCAN can choose the wrong magnetic order, or give one to a crystal that really has none."], "caution": "The crystal's structure or ground state is in some doubt; see the notes after the results.", "structure": {"cell": {"a": 4.551, "c": 7.237}, "sites": [["Li", "1a", 0, 0, 0], ["Li", "2d", "1/3", "2/3", 0.1466], ["Gd", "1b", 0, 0, 0.5], ["Sb", "2d", "1/3", "2/3", 0.7503]], "relaxed_in": "r²SCAN", "starting_structure": "a calculated one, made by putting other elements into a structure from the Materials Project or the Crystallography Open Database and relaxing it with the learned potential PET-OMat"}, "values": {"sites": {"Sb": {"isomer_shift_mm_per_s": 1.67, "quadrupole_coupling_mm_per_s": -0.45, "Vzz_1e21_V_per_m2": 1.02, "asymmetry": 0.07, "Vzz_axis": "along c (towards a neighbouring Li)", "contact_hyperfine_field_T": null}}}, "ground_state": {"method": "r²SCAN", "program": "dft", "energy_above_hull_meV_per_atom": 0, "magnetic_order": "antiferromagnetic"}, "notes_on_the_results": {"notes": ["At Sb the calculation gives a contact hyperfine field of size 2.9 T.", "By Löwdin's projections, Sb's valence shell holds 1.58 s and 4.44 p electrons, of which the p orbital along the axis of Vzz holds 1.48 electrons, and the two across it 1.48 each on average. These counts move charge from anions to cations, so they compare only between sites with like neighbours, and to about 0.03 electron. In our tests an imbalance of under 0.2 electron followed the gradient poorly. In a few test crystals an s electron was worth about −19 mm/s of shift, and a p electron +1.", "The remaining notes are on the crystal's structure and ground state.", "In r²SCAN, a gap as narrow as this crystal's is often half the real one, or less."]}, "run_times": {"this_property": ["r²SCAN single point with electric field gradients (12 atoms, 486 k-points, spin-polarised): 41 s on 16 vCPUs (Intel Xeon).", "r²SCAN single point (12 atoms, 486 k-points, spin-polarised): 67 s on 16 vCPUs (Intel Xeon).", "Together these used 29 vCPU-minutes."]}}